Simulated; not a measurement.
{"formula": "Zr2Pt2GaSb", "space_group": "I-42d", "property": "doping limits", "method": {"name": "r²SCAN supercells of the charged native defects, at one k-point, corrected for their size, and set against HSE06's band edges", "program": "VASP 6.6.1, with our DFT code for the band edges and the permittivity, and pydefect 0.10.1 for the correction", "known_error": "Where two crystals' limits differed by 0.75 eV or more, the one with the lower value had reached the higher measured carrier density in 26 of 26 p-type pairs, mostly against three oxides, and 36 of 47 n-type ones, and in wide gaps the limits can be too hopeful by 0.7 eV or more."}, "notes": ["A limit is the Fermi level at which the first of these native defects costs nothing, and says nothing of whether a dopant dissolves or is shallow.", "The remaining notes are on the crystal's structure and ground state.", "In an intermetallic compound, boride, carbide or silicide of a transition metal, the gap in r²SCAN can be too wide as well as too narrow.", "With spin–orbit coupling a gap in r²SCAN is usually too narrow, so it needn't be nearer the real one than the gap without."], "values": {"host_band_gap_eV": 1.4, "p_type_limit_above_valence_band_eV": 0.3, "n_type_limit_below_conduction_band_eV": 0.02, "growth_for_these_limits": "the best for each doping"}, "structure": {"cell": {"a": 6.292, "c": 12.567}, "sites": [["Zr", "8c", 0, 0, 0.2446], ["Pt", "8d", 0.2443, 0.25, 0.125], ["Ga", "4a", 0, 0, 0], ["Sb", "4b", 0, 0, 0.5]], "relaxed_in": "r²SCAN", "starting_structure": "a calculated one from the Open Quantum Materials Database"}, "ground_state": {"method": "r²SCAN", "program": "our DFT code", "energy_above_hull_meV_per_atom": 0, "magnetic_order": "none"}, "notes_on_the_results": {"notes": ["The limits are from vacancies of Zr, Pt, Ga and Sb; interstitial Zr, Pt, Ga and Sb; the antisites Zr on Pt, Zr on Ga, Zr on Sb, Pt on Zr, Pt on Ga, Pt on Sb, Ga on Zr, Ga on Pt, Ga on Sb, Sb on Zr, Sb on Pt and Sb on Ga. Net charges are in brackets, with any spin. The elements' usual charges are no guide here, so each is taken with its electrons paired at growing charges of both signs, up to one that is too great for it, and beyond 4 only as far as its ions' full charges lead. Unpaired electrons are tried where one of those states has a level for them. A listed state needn't be the defect's stable one anywhere in the gap, and at a high charge may include carriers that the host traps beside it. A defect that rebuilds its bonds in a way that wasn't calculated may cost less, which would make a limit too hopeful. The supercell has 60 atoms, and its images lie 11.8 Å apart. There, at one mean-value k-point, away from Γ, VASP relaxed 281 defect structures with PBEsol, and then, with r²SCAN, each defect's best at each charge that it held. A relaxation stops, often at its first step in the second functional, once it is predicted to gain under 4 meV more in the first or 8 meV in the second, and that gain is counted. One that runs out of steps may have up to 50 meV left. The size correction (after Kumagai and Oba) uses a static permittivity of 20.", "Aligned by the mean electrostatic potential, HSE06's valence-band top lies 0.19 eV below r²SCAN's, and its conduction-band bottom level with r²SCAN's, whose gap is 1.22 eV with the supercell's settings. These values leave out spin–orbit coupling, which narrows the ground state's gap by 0.13 eV. The chemical potentials are bounded by the crystal's competing phases, calculated in our DFT code with r²SCAN at 0 K. Any lower form of its own formula is ignored.", "p-type limit: 0.30 eV, counted from the valence-band top into the gap. With the Fermi level there, Sb on Ga (2+) costs nothing. By HSE06's edges that is too near the edge to tell whether p-type doping is hindered. This is in the growth that favours p-type doping most, with chemical potentials, counted from the elements at 0 K, of −1.30 eV for Zr, −1.12 eV for Pt, −0.83 eV for Ga and −1.19 eV for Sb, in equilibrium with solid ZrPt from the Materials Project, solid ZrPtGa from the Materials Project and solid Pt₂ZrGa from our own calculations.", "In that growth, with the Fermi level at the valence-band top, the formation energies, in the order in which the donors would pin it, are −0.59 eV for Sb on Ga (2+), 1.49 eV for interstitial Zr (4+), 2.01 eV for interstitial Pt (4+), 1.63 eV for interstitial Zr (3+, spin 1/2), 1.65 eV for interstitial Pt (3+, spin 1/2), 1.67 eV for interstitial Ga (3+), 1.89 eV for Ga on Pt (3+), 1.53 eV for interstitial Pt (2+), 3.98 eV for Zr on Sb (5+), 3.30 eV for Ga on Zr (4+, spin 1/2), 3.43 eV for Zr on Sb (4+, spin 1/2), 1.79 eV for interstitial Ga (2+, spin 1/2), 2.71 eV for Pt on Ga (3+), 3.66 eV for Pt on Zr (4+), 3.76 eV for Sb on Pt (4+, spin 1/2), 2.90 eV for Ga on Zr (3+), 1.99 eV for interstitial Zr (2+, spin 1), 3.02 eV for Zr on Sb (3+, spin 1), 2.03 eV for Zr on Ga (2+, spin 1/2), 3.06 eV for Sb on Zr (3+), 3.29 eV for Pt on Zr (3+, spin 1/2), 3.33 eV for interstitial Sb (3+), 3.36 eV for Sb on Pt (3+), 2.37 eV for Ga on Pt (2+, spin 1/2), 2.45 eV for Pt on Ga (2+, spin 1/2), 3.71 eV for the Ga vacancy (3+), 4.99 eV for the Zr vacancy (4+), 2.50 eV for the Pt vacancy (2+), 2.64 eV for Ga on Zr (2+, spin 1/2), 5.30 eV for Zr on Pt (4+), 2.77 eV for Sb on Zr (2+, spin 1/2), 2.77 eV for Zr on Sb (2+, spin 3/2), 4.50 eV for the Zr vacancy (3+, spin 1/2), 3.13 eV for Pt on Zr (2+), 4.89 eV for Zr on Pt (3+, spin 3/2), 3.50 eV for the Ga vacancy (2+, spin 1/2), 1.87 eV for interstitial Pt (+, spin 1/2), 1.91 eV for Zr on Ga (+), 3.83 eV for Sb on Pt (2+, spin 1/2), 3.93 eV for interstitial Sb (2+, spin 1/2), 2.06 eV for interstitial Ga (+), 4.36 eV for the Zr vacancy (2+, spin 1), 2.20 eV for Pt on Sb (+), 2.29 eV for the Pt vacancy (+, spin 1/2), 2.38 eV for Pt on Ga (+, spin 1), 5.02 eV for Zr on Pt (2+, spin 1), 2.54 eV for Ga on Zr (+), 2.62 eV for the Sb vacancy (+), 2.63 eV for Sb on Zr (+), 2.68 eV for interstitial Zr (+, spin 3/2), 2.82 eV for Zr on Sb (+, spin 1), 2.98 eV for Ga on Pt (+), 3.39 eV for the Ga vacancy (+, spin 1), 3.66 eV for Pt on Zr (+, spin 1/2), 4.19 eV for the Zr vacancy (+, spin 1/2), 4.36 eV for Sb on Pt (+), 4.66 eV for interstitial Sb (+) and 5.43 eV for Zr on Pt (+, spin 1/2). Where a defect costs more at a greater charge, by these energies it never takes that charge with the Fermi level in the gap. Sb on Ga (2+) has 4 Pt at 2.73 Å and 6 Zr at 3.14 to 3.22 Å, where Ga had 4 Pt at 2.70 Å and 6 Zr at 3.07 to 3.15 Å.", "n-type limit: 0.02 eV, counted from the conduction-band bottom into the gap. With the Fermi level there, Ga on Sb (2−) costs nothing. By HSE06's edges that is too near the edge to tell whether n-type doping is hindered. This is in the growth that favours n-type doping most, with chemical potentials, counted from the elements at 0 K, of −0.99 eV for Zr, −1.42 eV for Pt, −1.38 eV for Ga and −0.64 eV for Sb, in equilibrium with solid ZrPt from the Materials Project, solid Zr₃Pt₄Sb₄ from OQMD and solid ZrSb from the Materials Project. The limit depends on how stable solid Zr₃Pt₄Sb₄ really is, for which only a predicted structure was used.", "In that growth, with the Fermi level at the conduction-band bottom, the formation energies, in the order in which the acceptors would pin it, are −0.04 eV for Ga on Sb (2−), 0.18 eV for Pt on Ga (3−), 0.61 eV for Pt on Ga (2−, spin 1/2), 1.38 eV for Pt on Sb (4−, spin 1/2), 1.58 eV for the Zr vacancy (4−), 1.49 eV for Pt on Sb (3−, spin 1), 1.51 eV for the Ga vacancy (3−), 2.05 eV for the Pt vacancy (4−), 1.79 eV for the Pt vacancy (3−, spin 1/2), 2.03 eV for the Zr vacancy (3−, spin 1/2), 2.73 eV for the Sb vacancy (4−, spin 1/2), 2.75 eV for Pt on Zr (4−), 1.69 eV for the Pt vacancy (2−, spin 1), 2.64 eV for the Sb vacancy (3−, spin 1), 2.71 eV for Ga on Zr (3−), 2.74 eV for Zr on Sb (3−), 1.85 eV for the Ga vacancy (2−, spin 1/2), 1.89 eV for Pt on Sb (2−, spin 3/2), 2.89 eV for Pt on Zr (3−, spin 1/2), 5.53 eV for Zr on Pt (5−, spin 1/2), 3.46 eV for Sb on Zr (3−), 2.33 eV for Zr on Sb (2−, spin 1/2), 4.84 eV for Zr on Pt (4−, spin 1), 6.08 eV for Sb on Pt (5−), 1.22 eV for Pt on Ga (−, spin 1), 2.47 eV for Ga on Zr (2−, spin 1/2), 2.66 eV for the Zr vacancy (2−, spin 1), 2.70 eV for interstitial Pt (2−), 5.41 eV for Sb on Pt (4−, spin 1/2), 2.78 eV for the Sb vacancy (2−, spin 3/2), 4.48 eV for Ga on Pt (3−), 4.53 eV for Zr on Pt (3−, spin 3/2), 3.22 eV for Pt on Zr (2−), 4.89 eV for Sb on Pt (3−), 1.76 eV for the Pt vacancy (−, spin 1/2), 4.12 eV for interstitial Zr (2−), 2.07 eV for Zr on Ga (−, spin 1), 4.30 eV for Ga on Pt (2−, spin 1/2), 2.26 eV for Zr on Sb (−), 2.31 eV for the Ga vacancy (−, spin 1), 2.32 eV for Sb on Zr (−), 4.69 eV for Sb on Pt (2−, spin 1/2), 2.37 eV for Ga on Zr (−), 4.85 eV for Zr on Pt (2−, spin 1), 2.54 eV for Pt on Sb (−), 2.65 eV for interstitial Pt (−, spin 1/2), 3.17 eV for the Sb vacancy (−), 3.39 eV for the Zr vacancy (−, spin 3/2), 3.78 eV for Pt on Zr (−, spin 1/2), 3.84 eV for interstitial Zr (−, spin 1/2), 4.27 eV for Ga on Pt (−, spin 1), 4.61 eV for Sb on Pt (−, spin 1), 5.19 eV for Zr on Pt (−, spin 1/2) and 5.54 eV for interstitial Sb (−). Where a defect costs more at a greater charge, by these energies it never takes that charge with the Fermi level in the gap. Ga on Sb (2−) has 4 Pt at 2.71 Å and 6 Zr at 3.08 to 3.15 Å, where Sb had 4 Pt at 2.74 Å and 6 Zr at 3.15 to 3.21 Å.", "The Pt vacancy (4+), the Pt vacancy (3+), the Sb vacancy (3+), the Sb vacancy (2+), Zr on Ga (3+), Zr on Sb (7+), Zr on Sb (6+), Pt on Sb (3+), Pt on Sb (2+), Ga on Sb (2+), Ga on Sb (+), Sb on Ga (4+) and Sb on Ga (3+) are left out, since each doesn't hold that charge here, and takes electrons from the valence band or from distant atoms. Interstitial Zr (4−), interstitial Zr (3−), interstitial Pt (4−), interstitial Pt (3−), interstitial Ga (−), interstitial Sb (3−), interstitial Sb (2−), Zr on Ga (3−), Zr on Ga (2−), Ga on Sb (4−), Ga on Sb (3−), Sb on Zr (5−), Sb on Zr (2−), Sb on Zr (4−), Sb on Pt (7−), Sb on Pt (6−), Sb on Ga (2−) and Sb on Ga (−) are left out, since each doesn't hold that charge here, and gives electrons to the conduction band or to distant atoms. Whether a defect holds a charge was tested only in PBEsol or r²SCAN, so a state that is left out might be held with the Fermi level between r²SCAN's band edge and HSE06's. A hole or an electron in a wide orbital that is made of a band's own states is taken to move with that band's edge from r²SCAN to HSE06. The formation energies above include that change, which is 0.76 eV for the Zr vacancy (2+, spin 1), 1.14 eV for the Zr vacancy (4+), 0.95 eV for the Zr vacancy (3+, spin 1/2), 0.57 eV for the Zr vacancy (+, spin 1/2), 0.38 eV for the Pt vacancy (2+), 0.19 eV for the Pt vacancy (+, spin 1/2), 0.38 eV for the Ga vacancy (+, spin 1), 1.14 eV for the Ga vacancy (3+), 0.76 eV for the Ga vacancy (2+, spin 1/2), 0.38 eV for interstitial Pt (4+), 0.19 eV for interstitial Pt (3+, spin 1/2), 0.38 eV for interstitial Ga (3+), 0.19 eV for interstitial Ga (2+, spin 1/2), 0.19 eV for Zr on Ga (2+, spin 1/2), 0.38 eV for Zr on Sb (+, spin 1), 0.76 eV for Zr on Sb (3+, spin 1), 1.14 eV for Zr on Sb (5+), 0.57 eV for Zr on Sb (2+, spin 3/2), 0.95 eV for Zr on Sb (4+, spin 1/2), 0.38 eV for Pt on Zr (4+), 0.19 eV for Pt on Zr (3+, spin 1/2), 0.38 eV for Pt on Ga (+, spin 1), 0.76 eV for Pt on Ga (3+), 0.57 eV for Pt on Ga (2+, spin 1/2), 0.38 eV for Ga on Zr (+), 0.76 eV for Ga on Zr (3+), 0.57 eV for Ga on Zr (2+, spin 1/2), 0.95 eV for Ga on Zr (4+, spin 1/2), 0.38 eV for Sb on Zr (3+), 0.19 eV for Sb on Zr (2+, spin 1/2), 0.19 eV for Sb on Pt (4+, spin 1/2), −0.01 eV for the Pt vacancy (2−, spin 1), −0.02 eV for the Pt vacancy (4−), −0.01 eV for the Pt vacancy (3−, spin 1/2), −0.02 eV for interstitial Zr (2−), −0.02 eV for interstitial Zr (−, spin 1/2), −0.01 eV for interstitial Pt (2−), −0.02 eV for interstitial Sb (−), −0.01 eV for Ga on Zr (3−), −0.01 eV for Ga on Pt (−, spin 1), −0.02 eV for Ga on Pt (3−), −0.01 eV for Ga on Pt (2−, spin 1/2), −0.01 eV for Sb on Zr (3−), −0.01 eV for Sb on Pt (−, spin 1), −0.02 eV for Sb on Pt (3−), −0.02 eV for Sb on Pt (5−), −0.01 eV for Sb on Pt (2−, spin 1/2) and −0.02 eV for Sb on Pt (4−, spin 1/2)."]}, "run_times": {"this_property": ["Our DFT code, r²SCAN single point (12 atoms, 36 k-points): 10 s on 4 vCPUs (AMD EPYC).", "Our DFT code, HSE06 single point with band energies (12 atoms, 75 k-points, bands at 2 k-points): 2.3 min on 16 vCPUs (AMD EPYC).", "Our DFT code, r²SCAN single point with band energies (12 atoms, 75 k-points, bands at 4 k-points): 13 s on 4 vCPUs (AMD EPYC).", "Our DFT code, r²SCAN DFPT Γ-point phonons, permittivity and Born charges with their ground state (12 atoms, 5×5×5 k-mesh, further k-points of its own for the field's response): 69 s on 16 vCPUs (AMD EPYC).", "pydefect, finite-size charge corrections, 434 runs: 1 to 10 s each on 4 vCPUs, summing to 16 min.", "Its runs, timed or not, include those on the perfect crystal, and any on an element, but not those behind its hull of competing phases."]}}